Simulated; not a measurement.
{"subject": "a clean grain boundary", "material": "MgO (rock salt)", "boundary": "Σ59 (553)[1-10] symmetric tilt boundary", "method": "Plane-wave PAW DFT in our DFT code, at 0 K, without vibrations or spin–orbit coupling. The cell is a periodic bicrystal of 110 atoms, with two equivalent boundaries about 16 Å apart. r²SCAN relaxed its atoms (to 0.01 eV/Å, from a shaken start in place of the program's test for saddles) and its third vector, with the other two held at r²SCAN's bulk lattice. The boundary's energy is the bicrystal's excess over the perfect crystal, on the same k-points in the plane. The work of separation is the energy to part one boundary into two faces in 2 times its repeat, so it has no plastic work and no larger reconstruction. The faces are as the cut leaves them, and may keep part of the boundary. They may also be rough, or rebuild within that repeat as they relax. r²SCAN relaxed the faces on a coarser mesh, and their energy is on one as fine as the bicrystal's. Wherever its k-points in the plane aren't the bicrystal's, the work counts from a further single point of the bicrystal on them. The values in HSE06 and PBEsol are single points on r²SCAN's structures, scaled evenly to each method's own bulk volume. The bicrystal's mesh has 13 k-points (9 in HSE06), a Gaussian smearing of 0.01 eV is extrapolated to none, and the smooth cutoff's middle is 540 eV in r²SCAN, 510 eV in HSE06 and 510 eV in PBEsol. The search for lower electronic states was on for these energies.", "search": "Potentials only proposed the structures. 349 trials, many with annealing, varied the grains' slide and the boundary's number of atoms, in repeats of up to 2 coincidence cells, at the crystal's own composition. Most ran on the learned potential NEP89, and the learned potential PET-MAD ranked the best. The first two searches, which were independent, ended on the same energy. r²SCAN relaxed 5 candidates, and this is the lowest that ended soundly, or the simplest within 0.003 J/m² plus 0.7% of it. The cut is the weaker in r²SCAN of the two weakest that the potential found in 497 trials, in the boundary's own repeat and a larger one. It tried flat and wavy cuts, and others from annealing which side each atom goes to, on a fitted count of broken bonds.", "lab_check": "Too few measurements could be compared to pass or fail our energies of oxides' boundaries. The mean error of r²SCAN was 0.83 J/m² for 2 loosely measured polycrystals, MgO and Al₂O₃ (45% of their size). Two or three ordered boundaries stood for each.", "our_tests": "These are of samples from all our crystals. Of 62 boundaries searched again, about three times as long and from other seeds, 4 fell by 3 to 5% in energy and no other by over 1%. In 30, grains 1.7 times as thick changed the energy by 1.3% on average (at most 6.5%), and the excess volume by 0.03 Å (10% of its mean). Relaxing 13 again, with no symmetry and the program's own tolerances and test for saddles, left 12 within 0.5%, while one grain of the other transformed. On six, VASP's r²SCAN was within 3% of our DFT code's in the work of separation, and in the energy within 4%, or 0.003 J/m² for a twin of 0.02.", "doubts": ["Its work of separation is an upper bound, as a larger repeat or a further search may find a weaker cut."], "geometry": {"relation": "The upper grain is the lower one turned by 180° about the boundary's normal.", "disorientation_deg": 46.0, "lower_grain's_directions": {"x": "[1-10]", "y": "[3 3 -10]"}, "r²SCAN_lattice_constants_A": [4.204, 4.204, 4.204], "in_series": ["symmetric tilt about [1-10], at 134.0° (the tilt angle, which is 0° on (001))"]}, "boundary_energy_J_m2": {"r²SCAN": 2.402, "HSE06": 2.344, "PBEsol": 2.253}, "work_of_separation_J_m2": {"r²SCAN": 2.46, "HSE06": 2.22, "PBEsol": 2.32}, "agreement": "The methods agree on the sign of the boundary's energy, and span 6% of r²SCAN's value. The methods agree on the sign of the work of separation, and span 10% of r²SCAN's value.", "r²SCAN_plain_faces": {"about": "r²SCAN relaxed the perfect crystal's slab, 14 Å thick or more and in its smallest repeat, at the flat cut on this plane that the potential found weakest. Where the grains' planes differ, it's the mean of their two slabs. Those faces may be polar, and then lie far above the reconstructed ones that a real crystal would have. The work to those faces is the work of that cleaving less the boundary's energy.", "work_of_cleaving_the_perfect_crystal_J_m2": 7.8, "work_of_separation_to_those_faces_J_m2": 5.4}, "r²SCAN_form": {"about": "A bond joins unlike atoms within 2.63 Å, so any between like atoms go uncounted. An atom is disturbed if its nearest shells, of twelve or more atoms, lie, as a root mean square, over a tenth of the shortest bond from their places in either grain. A hole's radius is the distance from its middle to the nearest nucleus. Counts are for one boundary.", "excess_volume_A3_per_A2": 0.52, "repeat_in_coincidence_cells": 1, "repeat's_area_A2": 33.9, "the_boundary's_plane_is": "no mirror or glide plane", "disturbed_atoms_per_nm2": 58.9, "net_bonds_missing_per_nm2": 20.6, "bonds_cut_in_separation_per_nm2": 28.0, "shortest_distances_A": {"bicrystal": {"Mg–Mg": 2.61, "Mg–O": 1.91, "O–O": 2.65}, "bulk": {"Mg–Mg": 2.97, "Mg–O": 2.1, "O–O": 2.97}}, "roomiest_hole's_radius_A": {"bicrystal": 2.05, "bulk": 1.82}}, "r²SCAN_sites": {"about": "The 12 most disturbed of the boundary's unlike sites, and then the bulk's.", "columns": ["element", "height_over_the_boundary_A", "in_each_repeat", "bonds", "shortest_bond_A", "mean_bond_A", "voronoi_volume_A3", "bader_charge_e"], "rows": [["Mg", -0.65, 1, 5, 1.91, 2.05, 10.5, 1.73], ["O", 0.76, 1, 5, 1.92, 2.05, 10.4, -1.74], ["O", -0.64, 1, 5, 1.91, 2.0, 9.2, -1.73], ["Mg", 0.67, 1, 5, 1.91, 2.01, 9.3, 1.73], ["O", -0.68, 1, 5, 2.04, 2.11, 11.0, -1.73], ["Mg", 0.72, 1, 5, 2.04, 2.12, 11.2, 1.74], ["Mg", 1.67, 1, 4, 1.92, 1.97, 12.2, 1.72], ["Mg", -1.4, 1, 4, 1.91, 1.97, 11.6, 1.72], ["O", -1.47, 1, 4, 1.91, 1.98, 12.3, -1.71], ["O", 1.39, 1, 4, 1.91, 1.97, 11.6, -1.71], ["Mg", -2.06, 1, 6, 1.98, 2.16, 10.0, 1.75], ["O", 2.14, 1, 6, 1.99, 2.17, 10.2, -1.75], ["Mg", "bulk", null, 6, 2.1, 2.1, 9.3, 1.74], ["O", "bulk", null, 6, 2.1, 2.1, 9.3, -1.74]]}, "band_edges_eV": {"about": "The bicrystal's levels are of its sampled k-points alone, which can miss their extremes by tenths of an eV, and a level within about 0.05 eV of an edge can't be told from it. The grains' edges are the perfect crystal's, aligned by the potentials at the atoms in their middles, and where the grains differ, the edge nearer to midgap is taken, and their offset alone narrows the cell's gap. A level beyond its edge, or a gap wider than the crystal's, comes from that sampling or the thin grains, and means only that no level was found in the gap there.", "r²SCAN": {"gap": 3.2, "the_perfect_crystal's_gap": 5.69, "highest_filled_level_over_the_valence_edge": 0.7, "lowest_empty_level_over_the_conduction_edge": -1.15, "upper_grain's_edges_over_the_lower's": -0.64}, "HSE06": {"gap": 4.12, "the_perfect_crystal's_gap": 6.55, "highest_filled_level_over_the_valence_edge": 0.65, "lowest_empty_level_over_the_conduction_edge": -1.14, "upper_grain's_edges_over_the_lower's": -0.65}, "PBEsol": {"gap": 2.5, "the_perfect_crystal's_gap": 4.62, "highest_filled_level_over_the_valence_edge": 0.67, "lowest_empty_level_over_the_conduction_edge": -0.87, "upper_grain's_edges_over_the_lower's": -0.58}}, "r²SCAN_other_forms": [{"repeat_in_coincidence_cells": 2, "boundary_energy_J_m2": 2.404, "excess_volume_A3_per_A2": 0.51}, {"repeat_in_coincidence_cells": 2, "boundary_energy_J_m2": 2.426, "excess_volume_A3_per_A2": 0.49}], "r²SCAN_structure": {"about": "The relaxed bicrystal, in Cartesian Å. One boundary lies at z = 15.57, and the other at about 0.", "cell": [[2.973, 0.0, 0.0], [1.486, 11.416, 0.0], [0.0, 4.912, 31.146]], "atoms": ["O 2.97 10.31 0.17", "Mg 1.49 5.83 0.19", "O 2.97 1.42 0.21", "Mg 2.97 8.56 0.93", "O 1.49 4.10 1.00", "Mg 1.49 11.09 1.37", "O 2.97 6.66 1.46", "Mg 1.49 2.21 1.60", "O 1.49 9.05 2.18", "Mg 2.97 4.58 2.27", "O 2.97 11.63 2.66", "Mg 1.49 7.13 2.95", "O 2.97 2.69 3.11", "Mg 2.97 9.68 3.53", "O 1.49 5.23 3.70", "Mg 2.97 0.82 3.98", "O 2.97 7.73 4.30", "Mg 1.49 3.29 4.48", "O 1.49 10.26 4.84", "Mg 2.97 5.79 5.09", "O 1.49 1.37 5.36", "Mg 1.49 8.31 5.67", "O 2.97 3.87 5.88", "Mg 2.97 10.84 6.20", "O 1.49 6.38 6.47", "Mg 2.97 1.95 6.71", "O 2.97 8.89 7.02", "Mg 1.49 4.45 7.26", "O 1.49 11.42 7.55", "Mg 2.97 6.96 7.85", "O 1.49 2.52 8.08", "Mg 1.49 9.47 8.39", "O 2.97 5.04 8.64", "Mg 2.97 11.99 8.91", "O 1.49 7.55 9.22", "Mg 2.97 3.11 9.44", "O 2.97 10.05 9.75", "Mg 1.49 5.63 10.02", "O 1.49 12.58 10.26", "Mg 2.97 8.13 10.63", "O 1.49 3.69 10.81", "Mg 1.49 10.60 11.12", "O 2.97 6.18 11.41", "Mg 2.97 13.15 11.58", "O 1.49 8.72 12.00", "Mg 2.97 4.29 12.16", "O 2.97 11.20 12.45", "Mg 1.49 6.84 12.83", "O 2.97 2.37 12.93", "Mg 2.97 9.21 13.51", "O 1.49 4.76 13.65", "Mg 1.49 11.75 13.74", "O 2.97 7.32 14.10", "Mg 1.49 2.85 14.18", "O 1.49 10.00 14.90", "Mg 2.97 5.59 14.92", "O 2.97 12.52 14.93", "Mg 1.49 12.50 16.24", "Mg 2.97 9.95 16.30", "O 1.49 5.52 16.34", "O 2.97 2.86 16.96", "Mg 1.49 7.22 17.24", "O 2.97 11.68 17.45", "Mg 2.97 4.71 17.59", "O 1.49 9.14 17.72", "Mg 2.97 13.76 18.22", "O 2.97 6.74 18.49", "Mg 1.49 11.16 18.75", "O 1.49 4.24 19.07", "Mg 2.97 8.66 19.25", "O 1.49 13.09 19.60", "Mg 1.49 6.11 19.87", "O 2.97 10.54 20.08", "Mg 2.97 3.63 20.40", "O 1.49 8.07 20.63", "Mg 2.97 12.52 20.93", "O 2.97 5.57 21.23", "Mg 1.49 9.99 21.48", "O 2.97 14.46 21.78", "Mg 2.97 7.49 22.03", "O 1.49 11.92 22.29", "Mg 1.49 4.98 22.60", "O 2.97 9.41 22.84", "Mg 1.49 13.87 23.13", "O 1.49 6.92 23.41", "Mg 2.97 11.35 23.66", "O 2.97 4.41 23.96", "Mg 1.49 8.84 24.23", "O 2.97 13.28 24.48", "Mg 2.97 6.34 24.78", "O 1.49 10.76 25.02", "Mg 2.97 15.22 25.32", "O 2.97 8.26 25.62", "Mg 1.49 12.70 25.85", "O 1.49 5.79 26.17", "Mg 2.97 10.21 26.38", "O 1.49 14.65 26.65", "Mg 1.49 7.67 27.00", "O 2.97 12.09 27.18", "Mg 2.97 5.17 27.51", "O 1.49 9.59 27.77", "Mg 2.97 13.98 28.03", "O 2.97 7.19 28.54", "Mg 1.49 11.62 28.66", "O 1.49 4.65 28.80", "Mg 2.97 9.11 29.01", "O 1.49 13.47 29.29", "O 2.97 10.80 29.92", "Mg 1.49 6.38 29.96", "Mg 1.49 15.24 30.01"]}, "run_times": ["search for the boundary's low forms, on the learned potential NEP89 (in LAMMPS) and the learned potential PET-MAD, 2 runs: 492 to 493 s each on 16 vCPUs (AMD EPYC).", "r²SCAN relaxation of the bulk, in our DFT code (2 atoms): 5 s on 16 vCPUs (AMD EPYC).", "r²SCAN relaxation of one form of the boundary, with single points of it and of the perfect crystal, in our DFT code, 3 runs (106 to 110 atoms): 93 to 118 s each on 16 vCPUs (AMD EPYC, Intel Xeon).", "r²SCAN relaxation of one form of the boundary, with single points of it and of the perfect crystal, in our DFT code, 2 runs (220 atoms): 173 to 205 s each on 32 vCPUs (AMD EPYC, Intel Xeon).", "r²SCAN single points of the bicrystal and the perfect crystal, in our DFT code (110 atoms): 165 s on 16 vCPUs (Intel Xeon).", "search for the weakest cut, on the learned potential PET-MAD, 3 runs (110 to 440 atoms): 84 to 345 s each on 16 vCPUs (AMD EPYC, Intel Xeon).", "r²SCAN relaxation and single point of the cleaved cell, in our DFT code, 2 runs (110 atoms): 4,876 to 9,449 s each on 16 vCPUs (AMD EPYC, Intel Xeon).", "r²SCAN relaxation and single point of the cleaved cell, in our DFT code, 5 runs (52 to 440 atoms): 24 to 55 s each on one H100.", "search for the weakest cut, which found no neutral one: 18 s on 16 vCPUs (Intel Xeon).", "search for the weakest cut, by annealing on broken bonds and then on the learned potential PET-MAD (220 atoms): 383 s on 16 vCPUs (Intel Xeon).", "r²SCAN single point of the bicrystal, on the k-points of its wider cleaved cell, in our DFT code (110 atoms): 10 s on one H100.", "HSE06 relaxation of the bulk, in our DFT code (2 atoms): 25 s on 16 vCPUs (AMD EPYC).", "HSE06 single points of the bicrystal and the perfect crystal, in our DFT code (110 atoms): 51 s on one H100.", "HSE06 single point of the cleaved cell, in our DFT code (220 atoms): 90 s on one H100.", "HSE06 single point of the bicrystal, on the k-points of its wider cleaved cell, in our DFT code (110 atoms): 36 s on one H100.", "PBEsol relaxation of the bulk, in our DFT code (2 atoms): 5 s on 16 vCPUs (AMD EPYC).", "PBEsol single points of the bicrystal and the perfect crystal, in our DFT code (110 atoms): 16 s on one H100.", "PBEsol single point of the cleaved cell, in our DFT code (220 atoms): 15 s on one H100.", "PBEsol single point of the bicrystal, on the k-points of its wider cleaved cell, in our DFT code (110 atoms): 10 s on one H100.", "r²SCAN single points of the bicrystal and the perfect crystal, in our DFT code, 2 runs (220 atoms): 16 to 17 s each on one H100.", "search for the perfect crystal's weakest flat cut, on the learned potential PET-MAD (52 atoms): 34 s on 8 vCPUs (Intel Xeon)."]}